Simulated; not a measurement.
{"formula": "Ca3NF3", "space_group": "Pm-3m", "property": "electronic permittivity and Born charges", "method": {"name": "HSE06 perturbation theory, with the ions held, on the structure from r²SCAN", "program": "dft", "known_error": "In our tests of HSE06 on 19 crystals without moments, the electronic permittivity was typically 2% from the measured one, and at worst 35% too low."}, "notes": ["The indices and the reflectance, at normal incidence, hold well below the gap and above the vibrations, and the polarisability is by Clausius and Mossotti's relation.", "Tensors have x along a and y in the plane of a and b, and a Born tensor is that of the atom at its site's listed position, with a row for each direction of the field.", "The structure's stability wasn't tested in HSE06.", "The remaining notes are on the crystal's structure and ground state.", "The gap in r²SCAN is typically 20 to 30% too narrow, by our tests."], "structure": {"cell": {"a": 4.78}, "sites": [["Ca", "3c", 0, 0.5, 0.5], ["N", "1b", 0.5, 0.5, 0.5], ["F", "3d", 0.5, 0, 0]], "relaxed_in": "r²SCAN", "starting_structure": "a calculated one, made by putting other elements into a structure from the Materials Project or the Crystallography Open Database and relaxing it with the learned potential PET-OMat"}, "values": {"electronic_permittivity": 2.93, "refractive_index": 1.71, "principal_refractive_indices": [1.712, 1.712, 1.712], "birefringence": 0.0, "reflectance_below_the_gap": 0.069, "electronic_polarisability_Å3_per_formula_unit": 10.2, "electronic_permittivity_tensor": [[2.93, 0, 0], [0, 2.93, 0], [0, 0, 2.93]], "born_charges_e": [{"site": "Ca", "mean": 2.26, "tensor": [[2.92, 0, 0], [0, 1.94, 0], [0, 0, 1.94]]}, {"site": "N", "mean": -2.97}, {"site": "F", "mean": -1.27, "tensor": [[-0.64, 0, 0], [0, -1.59, 0], [0, 0, -1.59]]}]}, "ground_state": {"method": "r²SCAN", "program": "dft", "energy_above_hull_meV_per_atom": 33, "magnetic_order": "none"}, "run_times": {"this_property": ["HSE06 single point (7 atoms, 54 k-points): 6 s on 16 vCPUs (Intel Xeon).", "HSE06 DFPT permittivity and Born charges with their ground state (7 atoms, 54 k-points, further k-points of its own for the field's response): 22 s on 16 vCPUs (Intel Xeon).", "Together these used 7.5 vCPU-minutes."]}}